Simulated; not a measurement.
{"series": "Ions by the loss of Cl from NCl2X, in the gas", "what_changes": "the ligand X", "about": "These values are gathered from the members' own records, and the series may have further members that aren't given here. A pair of members is compared in the methods that have both. The methods disagree on it if two put it in opposite orders, each by more than any stated margin, and it's otherwise too close to tell if one is within that margin. Signs are counted likewise. A percentage is null where the mean size is within the margin. Agreement between methods doesn't show that they're right.", "quantities": [{"quantity": "the threshold at 0 K of dissociative attachment, with the electron on what is lost, in eV", "methods_and_checks": ["A threshold is the least energy that an electron has to bring for the parts at rest, with no barrier or resonance calculated, and a negative one means that the step gives out energy. Single points in PySCF, in a triple-zeta basis with diffuse functions (quadruple zeta for CCSD(T)), on ωB97X-D3(BJ) structures, with a shared spin–orbit shift and, unless the value is vertical, zero-point energy. A member may never have been made. Each ion has the lowest form that any start reached. Other isomers weren't searched for, and may lie lower. Thresholds of attachment aren't checked against measurements."], "members": [{"member": "e⁻ + NHCl2 → NHCl + Cl⁻ (X = H)", "ωB97M-V": -1.56, "PBE0-D3(BJ)": -1.57, "r²SCAN-D4": -1.7, "B2GP-PLYP-D3(BJ)": -1.61, "CCSD(T)": -1.56}, {"member": "e⁻ + NFCl2 → NFCl + Cl⁻ (X = F)", "ωB97M-V": -2.07, "PBE0-D3(BJ)": -2.1, "r²SCAN-D4": -2.17, "B2GP-PLYP-D3(BJ)": -2.12, "CCSD(T)": -2.03}, {"member": "e⁻ + NCl3 → NCl2 + Cl⁻ (X = Cl)", "ωB97M-V": -2.11, "PBE0-D3(BJ)": -2.16, "r²SCAN-D4": -2.28, "B2GP-PLYP-D3(BJ)": -2.13, "CCSD(T)": -2.07}, {"member": "e⁻ + NCl2Br → NClBr + Cl⁻ (X = Br)", "ωB97M-V": -2.03, "PBE0-D3(BJ)": -2.09, "r²SCAN-D4": -2.21, "B2GP-PLYP-D3(BJ)": -2.05, "CCSD(T)": -2.0}], "agreement": {"margin": 0.05, "all methods": {"on_each_member's_sign": {"agree": 4, "disagree": 0}, "on_each_pair's_order": {"agree": 4, "disagree": 0, "too_close_to_tell": 2}}, "PBE0-D3(BJ) against ωB97M-V": {"on_each_member's_sign": {"agree": 4, "disagree": 0}, "on_each_pair's_order": {"agree": 4, "disagree": 0, "too_close_to_tell": 2}, "mean_difference": -0.0375, "mean_absolute_difference_as_percent_of_the_mean_size": 1.9, "mean_absolute_difference_in_changes_between_members_as_percent_of_their_mean_size": 10.1}, "r²SCAN-D4 against ωB97M-V": {"on_each_member's_sign": {"agree": 4, "disagree": 0}, "on_each_pair's_order": {"agree": 4, "disagree": 0, "too_close_to_tell": 2}, "mean_difference": -0.148, "mean_absolute_difference_as_percent_of_the_mean_size": 7.6, "mean_absolute_difference_in_changes_between_members_as_percent_of_their_mean_size": 16.0}, "B2GP-PLYP-D3(BJ) against ωB97M-V": {"on_each_member's_sign": {"agree": 4, "disagree": 0}, "on_each_pair's_order": {"agree": 4, "disagree": 0, "too_close_to_tell": 2}, "mean_difference": -0.035, "mean_absolute_difference_as_percent_of_the_mean_size": 1.8, "mean_absolute_difference_in_changes_between_members_as_percent_of_their_mean_size": 7.1}, "CCSD(T) against ωB97M-V": {"on_each_member's_sign": {"agree": 4, "disagree": 0}, "on_each_pair's_order": {"agree": 4, "disagree": 0, "too_close_to_tell": 2}, "mean_difference": 0.0275, "mean_absolute_difference_as_percent_of_the_mean_size": 1.4, "mean_absolute_difference_in_changes_between_members_as_percent_of_their_mean_size": 7.7}}}, {"quantity": "the threshold at 0 K of dissociative ionisation, in eV", "methods_and_checks": ["A threshold is the least energy that an electron has to bring for the parts at rest, with no barrier or resonance calculated, and a negative one means that the step gives out energy. Single points in PySCF, in a triple-zeta basis with diffuse functions (quadruple zeta for CCSD(T)), on ωB97X-D3(BJ) structures, with a shared spin–orbit shift and, unless the value is vertical, zero-point energy. A member may never have been made. Each ion has the lowest form that any start reached. Other isomers weren't searched for, and may lie lower. The check that follows covers only the members that are marked as within it. On 16 measured thresholds of dissociative ionisation (of halomethanes, three hydrides and three carbonyls), ωB97M-V is off by a mean of 0.25 eV (2.1%), which passes the limit of 3% that was set beforehand, as do its trends."], "members": [{"member": "e⁻ + NHCl2 → NHCl⁺ + Cl + 2 e⁻ (X = H)", "note": "The singlet of NHCl⁺ lies too close to its triplet to be sure of its spin.", "ωB97M-V": 12.47, "PBE0-D3(BJ)": 12.35, "r²SCAN-D4": 12.23, "B2GP-PLYP-D3(BJ)": 12.32, "CCSD(T)": 12.48}, {"member": "e⁻ + NFCl2 → NFCl⁺ + Cl + 2 e⁻ (X = F)", "ωB97M-V": 12.17, "PBE0-D3(BJ)": 12.21, "r²SCAN-D4": 12.17, "B2GP-PLYP-D3(BJ)": 12.11, "CCSD(T)": 12.15}, {"member": "e⁻ + NCl3 → NCl2⁺ + Cl + 2 e⁻ (X = Cl)", "ωB97M-V": 11.47, "PBE0-D3(BJ)": 11.46, "r²SCAN-D4": 11.35, "B2GP-PLYP-D3(BJ)": 11.38, "CCSD(T)": 11.45}, {"member": "e⁻ + NCl2Br → NClBr⁺ + Cl + 2 e⁻ (X = Br)", "ωB97M-V": 11.35, "PBE0-D3(BJ)": 11.29, "r²SCAN-D4": 11.17, "B2GP-PLYP-D3(BJ)": 11.2, "CCSD(T)": 11.27}], "agreement": {"margin": 0.05, "all methods": {"on_each_member's_sign": {"agree": 4, "disagree": 0}, "on_each_pair's_order": {"agree": 6, "disagree": 0}}, "PBE0-D3(BJ) against ωB97M-V": {"on_each_member's_sign": {"agree": 4, "disagree": 0}, "on_each_pair's_order": {"agree": 6, "disagree": 0}, "mean_difference": -0.0375, "mean_absolute_difference_as_percent_of_the_mean_size": 0.5, "mean_absolute_difference_in_changes_between_members_as_percent_of_their_mean_size": 13.1}, "r²SCAN-D4 against ωB97M-V": {"on_each_member's_sign": {"agree": 4, "disagree": 0}, "on_each_pair's_order": {"agree": 6, "disagree": 0}, "mean_difference": -0.135, "mean_absolute_difference_as_percent_of_the_mean_size": 1.1, "mean_absolute_difference_in_changes_between_members_as_percent_of_their_mean_size": 19.2}, "B2GP-PLYP-D3(BJ) against ωB97M-V": {"on_each_member's_sign": {"agree": 4, "disagree": 0}, "on_each_pair's_order": {"agree": 6, "disagree": 0}, "mean_difference": -0.113, "mean_absolute_difference_as_percent_of_the_mean_size": 0.9, "mean_absolute_difference_in_changes_between_members_as_percent_of_their_mean_size": 8.1}, "CCSD(T) against ωB97M-V": {"on_each_member's_sign": {"agree": 4, "disagree": 0}, "on_each_pair's_order": {"agree": 6, "disagree": 0}, "mean_difference": -0.0275, "mean_absolute_difference_as_percent_of_the_mean_size": 0.3, "mean_absolute_difference_in_changes_between_members_as_percent_of_their_mean_size": 6.7}}}, {"quantity": "the threshold at 0 K of dissociative attachment, with the electron on what remains, in eV", "methods_and_checks": ["A threshold is the least energy that an electron has to bring for the parts at rest, with no barrier or resonance calculated, and a negative one means that the step gives out energy. Single points in PySCF, in a triple-zeta basis with diffuse functions (quadruple zeta for CCSD(T)), on ωB97X-D3(BJ) structures, with a shared spin–orbit shift and, unless the value is vertical, zero-point energy. A member may never have been made. Each ion has the lowest form that any start reached. Other isomers weren't searched for, and may lie lower. Thresholds of attachment aren't checked against measurements."], "members": [{"member": "e⁻ + NHCl2 → NHCl⁻ + Cl (X = H)", "ωB97M-V": 0.8, "PBE0-D3(BJ)": 0.89, "r²SCAN-D4": 0.82, "B2GP-PLYP-D3(BJ)": 0.7, "CCSD(T)": 0.71}, {"member": "e⁻ + NFCl2 → NFCl⁻ (as loosely held pieces) + Cl (X = F)", "note": "NFCl⁻ has 1 stretched or broken N–Cl bond (3.06 Å). Without the long bond, its pieces are NF (Hirshfeld charge -0.11) and Cl (Hirshfeld charge -0.89). So this value isn't comparable with an intact ion's. The singlet of NFCl⁻ lies too close to its triplet to be sure of its spin.", "ωB97M-V": -0.13, "PBE0-D3(BJ)": -0.17, "r²SCAN-D4": -0.26, "B2GP-PLYP-D3(BJ)": -0.36, "CCSD(T)": -0.19}, {"member": "e⁻ + NCl3 → NCl2⁻ (as loosely held pieces) + Cl (X = Cl)", "note": "NCl2⁻ has 1 stretched or broken N–Cl bond (4.59 Å). Without the long bond, its pieces are NCl (Hirshfeld charge -0.13) and Cl (Hirshfeld charge -0.87). So this value isn't comparable with an intact ion's.", "ωB97M-V": -0.62, "PBE0-D3(BJ)": -0.67, "r²SCAN-D4": -0.83, "B2GP-PLYP-D3(BJ)": -0.77, "CCSD(T)": -0.66}, {"member": "e⁻ + NCl2Br → NClBr⁻ (as loosely held pieces) + Cl (X = Br)", "note": "NClBr⁻ has 1 stretched or broken N–Br bond (4.78 Å). Without the long bond, its pieces are NCl (Hirshfeld charge -0.11) and Br (Hirshfeld charge -0.89). So this value isn't comparable with an intact ion's.", "ωB97M-V": -0.73, "PBE0-D3(BJ)": -0.78, "r²SCAN-D4": -0.91, "B2GP-PLYP-D3(BJ)": -0.83, "CCSD(T)": -0.75}], "agreement": {"margin": 0.05, "all methods": {"on_each_member's_sign": {"agree": 4, "disagree": 0}, "on_each_pair's_order": {"agree": 6, "disagree": 0}}, "PBE0-D3(BJ) against ωB97M-V": {"on_each_member's_sign": {"agree": 4, "disagree": 0}, "on_each_pair's_order": {"agree": 6, "disagree": 0}, "mean_difference": -0.0125, "mean_absolute_difference_as_percent_of_the_mean_size": 10.1, "mean_absolute_difference_in_changes_between_members_as_percent_of_their_mean_size": 8.5}, "r²SCAN-D4 against ωB97M-V": {"on_each_member's_sign": {"agree": 4, "disagree": 0}, "on_each_pair's_order": {"agree": 6, "disagree": 0}, "mean_difference": -0.125, "mean_absolute_difference_as_percent_of_the_mean_size": 23.7, "mean_absolute_difference_in_changes_between_members_as_percent_of_their_mean_size": 14.6}, "B2GP-PLYP-D3(BJ) against ωB97M-V": {"on_each_member's_sign": {"agree": 4, "disagree": 0}, "on_each_pair's_order": {"agree": 6, "disagree": 0}, "mean_difference": -0.145, "mean_absolute_difference_as_percent_of_the_mean_size": 25.4, "mean_absolute_difference_in_changes_between_members_as_percent_of_their_mean_size": 8.7}, "CCSD(T) against ωB97M-V": {"on_each_member's_sign": {"agree": 4, "disagree": 0}, "on_each_pair's_order": {"agree": 6, "disagree": 0}, "mean_difference": -0.0525, "mean_absolute_difference_as_percent_of_the_mean_size": 9.2, "mean_absolute_difference_in_changes_between_members_as_percent_of_their_mean_size": 4.5}}}]}